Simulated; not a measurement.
{"formula": "BaAg6Sn6", "space_group": "Immm", "property": "orbital make-up of the electronic states", "method": {"name": "r²SCAN, with Löwdin's projections of the states", "program": "our DFT code", "known_error": "In our tests on 61 crystals, our DFT code and VASP agreed within 0.05 eV on a centre and 1 point on a share nine times in ten, but another choice of orbitals often changes a share by 10 to 60% of itself, and typically moves a centre by 0.1 eV, or by 0.3 for an early metal's d and 0.7 for a metal's p."}, "notes": ["Our DFT code projects the states on free atoms' orbitals, made orthogonal by Löwdin's method, and our own script averages over energy, so counts and shares are approximate.", "A shell's centre is the mean energy of the middle 80% of its filled states, over all its element's atoms, and its marks are the means around their 10% and 90% points. Its count includes its share of the bonds, so a formally empty shell has one too.", "Energies are from the Fermi level, and states are counted down to −12 eV, or −17 for Ba 5p, Sn 5s and Sn 5p. A shell may have gaps between its marks, so its centre is a mean and needn't be a level. Weight in a distant band can pull a mark far out, and the centre too.", "Densities of states are of both spins, and are converged to about 5%, except beside narrow peaks and in dips. Those at the Fermi level are averaged over about 0.1 eV, so beside a steep edge they take in its tail.", "The rest of the states lies in shells that aren't named, such as most elements' outer s, or in no orbital, as between the atoms. Most metals' empty p shells aren't projected on, so their neighbours' counts and shares take in part of that weight.", "The empty d shell of Ba is projected on for the shares, and not for the counts.", "The d shell of Ba is wide enough to take in part of the neighbours' states, so its weight at the Fermi level can be too high.", "These states are calculated without spin–orbit coupling, which would split Ba 5p and Sn 5p.", "The remaining notes are on the crystal's structure and ground state.", "r²SCAN puts grey tin, the reference for Sn, about 0.1 eV per atom too far below white tin, the metal (against the real difference in Mehl et al., arXiv:2010.07168). So a metal's formation energy can be about 0.1 eV too high for each Sn atom, as our fit to measured intermetallics also finds, with a wide scatter. That changes its energy above the hull only where elemental Sn is a competing phase."], "structure": {"cell": {"a": 6.043, "b": 9.708, "c": 10.209}, "sites": [["Ba", "2a", 0, 0, 0], ["Ag", "4h", 0, 0.2608, 0.5], ["Ag", "8k", 0.25, 0.25, 0.25], ["Sn", "4g", 0, 0.3503, 0], ["Sn", "4i", 0, 0, 0.3461], ["Sn", "4j", 0.5, 0, 0.1814]], "relaxed_in": "r²SCAN", "starting_structure": "a calculated one from the Alexandria database"}, "values": {"filled_shells": {"Ba 5p": {"electrons_per_atom": 5.9, "centre_eV": -13.91, "lower_mark_eV": -14.0, "upper_mark_eV": -13.0}, "Ag 4d": {"electrons_per_atom": 9.8, "centre_eV": -5.21, "lower_mark_eV": -6.1, "upper_mark_eV": -4.2}, "Sn 5s": {"electrons_per_atom": 1.7, "centre_eV": -7.12, "lower_mark_eV": -9.7, "upper_mark_eV": -2.0}, "Sn 5p": {"electrons_per_atom": 2.9, "centre_eV": -3.08, "lower_mark_eV": -7.1, "upper_mark_eV": -0.6}}, "states_at_the_fermi_level_per_eV_per_atom": 0.32, "mean_states_per_eV_per_atom_in_ranges_from_the_fermi_level": {"−1.5 to 0 eV": 0.35, "−0.3 to 0 eV": 0.31, "0 to 0.3 eV": 0.33, "0 to 1.5 eV": 0.37}, "shares_at_the_fermi_level_percent": {"Sn 5p": 57, "Sn 5s": 13, "Ba 5d": 9, "Ag 4d": 7, "the rest": 15}, "states_at_the_fermi_level_per_eV_per_atom_of_its_element": {"Ba 5d": 0.37, "Ag 4d": 0.051, "Sn 5s": 0.088, "Sn 5p": 0.39}}, "ground_state": {"method": "r²SCAN", "program": "our DFT code", "energy_above_hull_meV_per_atom": 83, "magnetic_order": "none"}, "notes_on_the_results": {"notes": ["Within 1.5 eV of the Fermi level the density of states, per eV and atom and averaged over about 0.1 eV, is highest (0.58) at the upper end of that range. Within 1.5 eV of the Fermi level it is lowest (0.28) at +0.65 eV."]}, "run_times": {"this_property": ["Our DFT code, r²SCAN single point with density of states, 2 runs (13 atoms, 7×7×7 k-mesh, 13×13×13 k-mesh for the density of states): 2.2 to 2.7 min each on 16 vCPUs (Intel Xeon).", "Of these, the runs added for the analysis of the shells (methods run: r²SCAN) used 35 vCPU-minutes.", "Of these, the runs added for the analysis of the Fermi level (methods run: r²SCAN) used 44 vCPU-minutes.", "A calculation may also rest on runs that weren't added for it."]}}